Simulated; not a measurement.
{"material": "amorphous SiO₂/largely crystalline HfO₂ with an oxide layer of Ce, at 3.6×10¹⁴ cations/cm²", "family": "thinner and thicker dipole layers between amorphous silica and largely crystalline hafnia", "design": {"dopant": "Ce", "codopant": null, "share": 50, "cations": 4}, "added_cations_1e14_per_cm2": {"Ce": 3.63}, "method": "Learned potentials made this structure. NEP89 quenched the two films, and PET-MAD relaxed them, and then, with every mass set to 25 u, melted the middle of the stack at 5000 K, held it at 3200 K for 4.5 ps, cooled it to 1400 K in 9 ps and then to 100 K, and relaxed it. r²SCAN at 500 eV (PAW, Γ point, dipole correction) then relaxed it for up to 12 steps, towards 0.12 eV/Å. Atoms tagged 0 stayed where the potentials put them, and those tagged 2 moved as one body. The undoped stacks' and crystalline oxides' values were calculated beforehand in the DFT code, with the same PAW files. A threshold shift is the vacuum step of a blank, which is the same stack with a layer of HfO₂, less this stack's. The blank's layer has as many cations as this one. What HSE06 adds to the blank is taken from a blank with eight. No cell was tested for whether bonds still join the silica to the hafnia.", "check_against_measurements": "At this dose the method failed its check. With La, Al and Y, mean shifts from the blank were 0.165 V off, where predicting no shift gives 0.166, though the three came out in the measured order. From the stack with no layer, which wasn't the check's zero, they were 0.05 V off. The measured values were interpolated or scaled from other doses, and the other elements and quantities are unchecked at this one. No measured shift was compared for Ce.", "limits": "There is no silicon channel, gate metal or fixed charge, and the layer was put at the interface by hand. The potentials have no explicit long-range electrostatics. PET-MAD's energies favour large dipoles more than r²SCAN's do, so it probably exaggerates differences between layers. The slab's free faces can set its gap. The melt's height is fixed by an assumed volume for each oxide, which the added thickness mostly repeats.", "note": "This is one small glass. Its step scatters from glass to glass by 0.6 to 1.2 V, depending on the layer, so only the mean of many is a prediction. A state's shares are as the DFT code divides it among the atoms, and another division would give other shares.", "zero_of_the_shifts": "The blank only adds HfO₂ to HfO₂, which should shift nothing, yet its vacuum step lies 0.21 ± 0.05 V from that of the stack with no layer, for an unknown cause. So the zero of these shifts is unsure by about that much, and those from the blank were mostly more negative than the measured ones.", "threshold_shift_of_all_cells_V": {"mean": -0.343, "standard_error": 0.061, "cells": 125, "mean_from_the_stack_with_no_layer": -0.133}, "r2SCAN": {"vacuum_step_hafnia_less_silica_eV": -1.026, "slab_gap_eV": 0.955, "highest_filled_state_shares": {"O": 0.95, "Si": 0.0, "Hf": 0.05, "Ce": 0.0}, "lowest_empty_state_shares": {"O": 0.05, "Si": 0.0, "Hf": 0.0, "Ce": 0.94}, "threshold_shift_V": 0.265, "largest_force_left_eV_per_angstrom": 0.708, "dopants": {"Ce": {"effective_coordination_number": 4.54, "oxygen_bond_angstrom": 2.212, "share_of_its_oxygens_on_Si": 0.37, "share_of_its_oxygens_on_Hf": 0.68}}, "Si_O_Si_bridges": 43, "oxygens_on_one_Si": 10, "O_O_bonds": 0}, "structure_from_the_learned_potentials": {"cell_angstrom": [10.5, 10.5, 28.0], "elements": "O Si O O O Si Si Si Si O O Si O O Si O O Si O O O Si O O O O O Si Si Si O O O O O Si O Si O Si O O O Si Si O O O Si Si O O Si O Si O O O O O O Si O O Si O O O O O O Si Hf O O Hf O Hf O Hf O O Hf O Hf O O O O O Hf Hf Hf O O Hf O O O Hf O Hf O Hf O O O O Hf Hf Hf Hf O Hf O O O Hf O O O O O Hf O Hf O O O O Hf O O O O Hf O O O O O Hf O O Ce O O O O Ce O Ce O O Ce O", "tags": "000101101000011110101101111000110100010111000001100111101000011001010111222211211122221111112221221122221111221112222112212122111112211121222211111111111111", "positions_angstrom": [[9.705, 2.914, 5.243], [5.353, 4.503, 6.654], [2.316, 9.972, 5.768], [6.236, 3.604, 10.543], [0.91, 6.389, 7.584], [9.528, 6.588, 11.662], [2.303, 6.041, 13.928], [0.956, 6.766, 5.984], [1.591, 8.419, 11.16], [6.154, 0.969, 7.849], [7.594, 1.298, 5.681], [10.492, 2.656, 8.393], [0.578, 3.699, 7.298], [7.486, 8.604, 10.168], [4.848, 2.779, 10.956], [1.889, 7.36, 9.994], [1.602, 9.843, 10.35], [9.18, 1.547, 6.02], [5.34, 9.954, 9.891], [6.654, 5.392, 6.274], [2.773, 9.896, 15.08], [5.132, 6.124, 14.764], [1.204, 1.643, 8.771], [9.873, 0.4, 10.093], [8.314, 6.904, 12.642], [6.274, 1.231, 18.742], [1.21, 3.231, 11.505], [7.882, 5.614, 7.28], [3.874, 9.891, 6.304], [2.011, 6.292, 8.769], [0.166, 7.795, 11.829], [6.422, 6.216, 9.953], [5.508, 2.968, 6.137], [4.446, 8.736, 17.037], [10.183, 0.298, 5.67], [0.75, 9.684, 6.233], [4.953, 0.424, 5.602], [7.701, 7.166, 9.549], [9.308, 1.839, 7.618], [2.256, 4.444, 11.184], [9.149, 2.363, 11.851], [3.76, 3.946, 11.141], [0.666, 5.363, 5.161], [6.073, 1.426, 6.284], [3.725, 6.947, 6.467], [9.153, 5.271, 6.435], [5.13, 4.514, 8.275], [1.952, 4.923, 9.638], [10.136, 3.522, 11.229], [10.303, 4.247, 5.977], [4.221, 5.457, 6.009], [9.892, 3.45, 9.642], [0.752, 0.119, 9.234], [7.528, 0.465, 11.054], [6.326, 4.702, 9.37], [3.804, 10.355, 7.868], [1.05, 3.432, 17.01], [2.442, 7.147, 5.531], [4.506, 8.368, 6.23], [0.769, 9.697, 7.866], [0.193, 8.203, 5.767], [6.549, 9.683, 10.91], [5.859, 9.184, 12.28], [7.91, 7.113, 7.93], [4.909, 0.551, 8.818], [2.414, 8.788, 12.503], [7.689, 4.542, 8.501], [4.418, 1.829, 9.705], [3.37, 6.848, 8.063], [6.06, 7.467, 14.62], [9.113, 6.626, 10.101], [9.079, 0.7, 11.488], [0.899, 6.51, 22.4], [0.89, 2.508, 20.832], [0.898, 5.033, 21.016], [4.397, 1.256, 22.413], [6.093, 4.891, 14.334], [2.741, 9.902, 17.105], [2.648, 5.359, 22.832], [0.785, 2.467, 18.734], [8.033, 0.031, 17.02], [7.674, 3.5, 17.177], [6.146, 3.919, 21.306], [6.148, 0.108, 22.839], [0.895, 1.253, 22.412], [7.894, 10.286, 21.018], [8.418, 2.344, 14.915], [5.893, 6.242, 18.788], [2.639, 3.398, 19.127], [9.917, 8.81, 19.036], [4.524, 2.428, 18.73], [10.014, 10.177, 17.549], [7.897, 6.509, 22.403], [4.393, 7.757, 20.825], [0.897, 10.288, 21.011], [5.996, 10.162, 17.477], [2.645, 2.55, 22.787], [7.892, 2.509, 20.827], [2.318, 4.952, 15.12], [8.252, 0.247, 14.893], [6.149, 7.799, 22.78], [7.896, 1.258, 22.411], [4.398, 10.284, 21.024], [2.647, 3.917, 21.311], [2.663, 8.878, 19.084], [3.848, 6.659, 13.894], [1.365, 0.705, 17.91], [6.141, 3.679, 19.191], [6.146, 9.171, 21.308], [9.646, 9.174, 21.297], [4.507, 7.578, 18.737], [2.599, 4.806, 17.091], [8.873, 8.649, 14.884], [4.397, 6.504, 22.408], [2.64, 7.802, 22.778], [9.639, 2.553, 22.789], [7.892, 7.759, 20.818], [1.017, 7.535, 18.641], [1.231, 7.158, 14.379], [9.648, 5.364, 22.83], [4.396, 5.033, 21.017], [4.384, 3.713, 17.225], [9.647, 7.804, 22.768], [6.186, 4.973, 17.393], [4.393, 2.505, 20.827], [2.645, 9.17, 21.303], [5.178, 2.177, 12.385], [4.162, 0.806, 17.553], [9.638, 3.706, 19.13], [7.034, 0.912, 13.475], [7.929, 2.368, 18.772], [9.648, 0.109, 22.828], [6.147, 5.358, 22.831], [9.588, 1.212, 18.795], [5.958, 9.038, 19.131], [8.043, 6.899, 14.624], [2.642, 0.107, 22.831], [2.851, 6.343, 18.415], [7.896, 5.036, 21.015], [0.899, 7.758, 20.814], [6.144, 2.55, 22.782], [9.645, 3.921, 21.312], [9.41, 5.391, 14.686], [1.017, 8.723, 16.965], [0.667, 9.159, 14.176], [10.274, 0.194, 15.552], [2.088, 5.518, 12.394], [7.708, 6.062, 16.543], [9.566, 10.468, 12.85], [9.564, 4.613, 16.516], [6.12, 10.147, 15.401], [7.06, 2.894, 13.406], [9.857, 4.983, 11.85], [4.661, 5.963, 16.31], [4.686, 9.284, 13.989], [0.502, 5.951, 17.549]]}, "structure_after_r2SCAN": {"cell_angstrom": [10.5, 10.5, 28.0], "elements": "O Si O O O Si Si Si Si O O Si O O Si O O Si O O O Si O O O O O Si Si Si O O O O O Si O Si O Si O O O Si Si O O O Si Si O O Si O Si O O O O O O Si O O Si O O O O O O Si Hf O O Hf O Hf O Hf O O Hf O Hf O O O O O Hf Hf Hf O O Hf O O O Hf O Hf O Hf O O O O Hf Hf Hf Hf O Hf O O O Hf O O O O O Hf O Hf O O O O Hf O O O O Hf O O O O O Hf O O Ce O O O O Ce O Ce O O Ce O", "tags": "000101101000011110101101111000110100010111000001100111101000011001010111222211211122221111112221221122221111221112222112212122111112211121222211111111111111", "positions_angstrom": [[9.705, 2.914, 5.243], [5.353, 4.503, 6.654], [2.316, 9.972, 5.768], [6.25, 3.568, 10.51], [0.91, 6.389, 7.584], [9.622, 6.567, 11.674], [2.466, 5.769, 13.879], [0.956, 6.766, 5.984], [1.664, 8.399, 11.137], [6.154, 0.969, 7.849], [7.594, 1.298, 5.681], [10.492, 2.656, 8.393], [0.578, 3.699, 7.298], [7.52, 8.676, 10.051], [4.872, 2.724, 10.881], [1.891, 7.353, 9.966], [1.634, 9.847, 10.363], [9.18, 1.547, 6.02], [5.333, 10.009, 9.95], [6.654, 5.392, 6.274], [3.071, 9.528, 14.967], [5.277, 5.707, 14.748], [1.204, 1.643, 8.771], [9.863, 0.311, 10.082], [8.507, 6.927, 12.748], [6.458, 0.667, 18.7], [1.254, 3.16, 11.437], [7.882, 5.614, 7.28], [3.874, 9.891, 6.304], [2.011, 6.292, 8.769], [0.277, 7.758, 11.851], [6.466, 6.211, 9.983], [5.508, 2.968, 6.137], [4.709, 8.278, 16.773], [10.183, 0.298, 5.67], [0.75, 9.684, 6.233], [4.953, 0.424, 5.602], [7.728, 7.183, 9.546], [9.308, 1.839, 7.618], [2.299, 4.37, 11.117], [9.26, 2.254, 11.852], [3.807, 3.886, 11.148], [0.666, 5.363, 5.161], [6.073, 1.426, 6.284], [3.725, 6.947, 6.467], [9.153, 5.271, 6.435], [5.13, 4.514, 8.275], [1.995, 4.896, 9.596], [10.176, 3.469, 11.222], [10.303, 4.247, 5.977], [4.221, 5.457, 6.009], [9.871, 3.423, 9.645], [0.773, 0.107, 9.234], [7.502, 0.478, 11.189], [6.331, 4.704, 9.37], [3.804, 10.355, 7.868], [1.258, 2.937, 16.776], [2.442, 7.147, 5.531], [4.506, 8.368, 6.23], [0.769, 9.697, 7.866], [0.193, 8.203, 5.767], [6.574, 9.661, 10.898], [5.984, 8.965, 12.219], [7.91, 7.113, 7.93], [4.909, 0.551, 8.818], [2.565, 8.667, 12.435], [7.689, 4.542, 8.501], [4.37, 1.858, 9.607], [3.37, 6.848, 8.063], [6.318, 6.909, 14.481], [9.136, 6.681, 10.138], [9.106, 0.616, 11.488], [1.154, 5.921, 22.144], [1.146, 1.919, 20.576], [1.154, 4.444, 20.76], [4.652, 0.667, 22.157], [6.038, 4.326, 14.448], [3.004, 9.422, 16.988], [2.904, 4.77, 22.577], [1.018, 1.951, 18.514], [8.259, -0.033, 16.951], [7.916, 2.955, 16.944], [6.401, 3.33, 21.05], [6.404, -0.482, 22.583], [1.15, 0.664, 22.156], [8.15, 9.697, 20.762], [8.567, 1.985, 14.623], [6.148, 5.656, 18.633], [2.878, 2.883, 18.88], [10.141, 8.283, 18.777], [4.769, 1.919, 18.496], [10.244, 9.703, 17.324], [8.152, 5.92, 22.147], [4.648, 7.168, 20.569], [1.152, 9.699, 20.755], [6.255, 9.65, 17.373], [2.901, 1.96, 22.531], [8.147, 1.92, 20.571], [2.514, 4.59, 14.975], [8.431, -0.072, 14.768], [6.404, 7.21, 22.524], [8.151, 0.668, 22.155], [4.653, 9.695, 20.768], [2.902, 3.328, 21.055], [2.93, 8.347, 18.832], [4.032, 6.331, 13.873], [1.612, 0.213, 17.693], [6.393, 3.108, 18.916], [6.402, 8.582, 21.052], [9.901, 8.584, 21.041], [4.767, 6.965, 18.426], [2.783, 4.303, 16.946], [9.267, 8.357, 15.196], [4.652, 5.915, 22.152], [2.896, 7.213, 22.522], [9.894, 1.964, 22.533], [8.148, 7.17, 20.562], [1.25, 7.037, 18.393], [1.438, 6.9, 14.36], [9.903, 4.775, 22.574], [4.651, 4.444, 20.761], [4.6, 3.23, 16.993], [9.902, 7.215, 22.512], [6.417, 4.406, 17.202], [4.648, 1.916, 20.572], [2.9, 8.581, 21.047], [5.195, 1.948, 12.225], [4.479, 0.316, 17.285], [9.862, 3.14, 18.835], [6.695, 0.577, 13.851], [8.178, 1.716, 18.498], [9.903, -0.48, 22.572], [6.402, 4.768, 22.575], [9.907, 0.642, 18.717], [6.231, 8.422, 18.873], [8.34, 6.668, 14.729], [2.897, -0.482, 22.576], [3.038, 5.8, 18.311], [8.151, 4.447, 20.759], [1.154, 7.169, 20.558], [6.399, 1.961, 22.526], [9.9, 3.332, 21.056], [9.614, 5.127, 14.563], [1.271, 8.303, 16.732], [0.966, 8.92, 14.172], [10.522, -0.003, 15.392], [2.148, 5.43, 12.326], [7.929, 5.564, 16.437], [9.473, 10.254, 12.807], [9.772, 4.106, 16.303], [6.73, 9.238, 15.378], [6.99, 2.497, 13.351], [9.908, 4.946, 11.794], [4.842, 5.633, 16.321], [5.013, 8.879, 14.048], [0.754, 5.463, 17.295]]}, "run_times": ["melt and quench of 2 cells with the learned potential PET-MAD, 64 runs (156 atoms): 2,606 to 5,207 s each on 4 vCPUs (AMD EPYC, Intel Xeon).", "r²SCAN relaxation, 128 runs (156 atoms): 310 to 4,120 s each on 16 vCPUs (AMD EPYC, Intel Xeon).", "HSE06 single point, 4 runs (156 atoms): 414 to 1,351 s each on 16 vCPUs (AMD EPYC)."]}